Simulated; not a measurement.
{"formula": "ScNi8", "space_group": "I4/mmm", "property": "plasma frequency and Fermi velocity", "method": {"name": "r²SCAN", "program": "The DFT code and BoltzTraP2 26.3.1", "known_error": "In our tests on 28 metals, its plasma frequencies missed the measured ones by 13% in the median and were mostly too high, most of all in the magnets Fe and FeSn, at 1.7 and 2.6 times the measured."}, "notes": ["BoltzTraP2 interpolated the bands from 457 irreducible k-points. The sums over the Fermi surface are at 300 K, without spin–orbit coupling. The plasma frequency is Drude's, unscreened. All electrons are taken to have one mean free path λ, which isn't calculated. Correlations that make electrons heavier are left out.", "These are the figures of the magnetic order that is given, and can change much with that order.", "The remaining notes are on the crystal's structure and ground state.", "r²SCAN can give a metal moments that are too large, or that the real one lacks, and can choose the wrong order."], "structure": {"cell": {"a": 7.572, "c": 3.572}, "sites": [["Sc", "2a", 0, 0, 0], ["Ni", "8h", 0.326, 0.326, 0], ["Ni", "8i", 0.3397, 0, 0]], "relaxed_in": "r²SCAN", "starting_structure": "a calculated one from the Open Quantum Materials Database"}, "values": {"plasma_frequency_eV": 4.22, "rms_fermi_velocity_1e5_m_per_s": 3.12, "resistivity_times_mean_free_path_1e-16_ohm_m2": 10.7, "lowest_plasma_frequency_eV": 4.18, "highest_plasma_frequency_eV": 4.25, "resistivity_times_mean_free_path_along_best_axis_1e-16_ohm_m2": 10.6, "resistivity_times_mean_free_path_along_worst_axis_1e-16_ohm_m2": 10.7, "spin_polarisation_of_current_percent": 35}, "ground_state": {"method": "r²SCAN", "program": "dft", "energy_above_hull_meV_per_atom": 64, "magnetic_order": "ferromagnetic"}, "notes_on_the_results": {"notes": ["The plasma frequency is 4.25 eV in the ab plane and 4.18 along c, with a root mean square of 4.22.", "The resistivity times λ is 10.7 × 10⁻¹⁶ Ω m² in the ab plane and 10.6 along c, with a harmonic mean of 10.7.", "The mean plasma frequency is 3.48 eV for the majority spin and 2.40 eV for the minority spin, which add in squares. In these sums the two spins have 0.15 and 0.65 states per eV and atom, with root-mean-square velocities of 5.83 and 1.97 × 10⁵ m/s. With one relaxation time, the current's spin polarisation is 35%, in favour of the majority spin."]}, "run_times": {"this_property": ["r²SCAN single point with band energies, 5 runs (9 atoms, 1,029 k-points, spin-polarised): from 10 s (bands at 78 k-points) to 24 s (bands at 320 k-points) on 16 vCPUs (AMD EPYC), summing to 99 s.", "BoltzTraP2, band interpolation and Boltzmann transport, 3 runs (9 atoms, 17 bands): from 16 s (457 irreducible k-points) to 18 s (78 irreducible k-points) on 4 vCPUs (Intel Xeon), summing to 51 s.", "Together these used 30 vCPU-minutes."]}}